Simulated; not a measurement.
{"fragment": "cyclo[CCCHCHCH]", "formula": "C5H3", "face": "Al₃Sc(111)", "about": "Part of a network of reactions for the thermal atomic layer deposition of Al3Sc on itself. The slab was cut from the crystal at rev-vdW-DF2's lattice (a = 4.094 Å), and is 7.3 Å thick, with its lowest 50% of atoms held and Al and Sc outermost. In rev-vdW-DF2 it had the lowest surface energy of 9 endings of 5 low-index faces that aren't polar, each in its smallest cell, at chemical potentials midway between those of the film's equilibria with its two neighbouring solids. In rev-vdW-DF2's tests of this slab with Cl, CO and an adatom, a finer k-mesh than the energies' moved an energy of adsorption by up to 0.03 eV (2.3%), a wider cell (where the site was the same) by 0.04 eV (2.8%), and more held layers by 0.11 eV (7.6%), where the percentages are of those energies' mean size.", "method": "Plane-wave PAW DFT. rev-vdW-DF2 made the structures and vibrations, from starts that learned potentials proposed, and r²SCAN+rVV10, optB88-vdW and RPBE are single points on those structures. optB88-vdW is close kin to rev-vdW-DF2, so their agreement shows little, and RPBE has no dispersion, so it binds large fragments too weakly. A star marks what is adsorbed. Each fragment is alone in its cell on a clean face, where a film that grows is crowded and rough. Energies are electronic, with no zero-point energy unless they say so. The slab is Al48Sc16, with its lowest 32 atoms held, in a cell of 1.16 nm² by 25 Å, with a dipole correction. Its k-mesh is 2×2 shifted for structures and 3×3 shifted for energies, which are extrapolated from a Gaussian smearing of 0.2 eV. Each energy had a search for lower electronic states. rev-vdW-DF2's also tested for a magnet, and the other methods have spin only where it found one. Free molecules and solids were relaxed in rev-vdW-DF2 too, in cells and meshes of their own, and each method has one cutoff for them and the slab. Atoms count as bonded within 1.22 times the sum of their covalent radii plus 0.1 Å, and hollows of different stacking aren't told apart. Wavenumbers are with the slab held still, so by the reduced mass the stretch of a bond to one of its atoms is too low, by up to about half where that atom is much the lighter.", "search": "The learned potential PET-MAD relaxed 112 starts, which were made by docking it at random sites. It then tried 96 changes to the lowest. Another learned potential relaxed 144 more starts. DFT relaxed 3 of the proposed structures.", "known_errors": ["Against 9 binding energies of H, O and small molecules on Ru, Rh and Ir, derived from measurements, the mean absolute error was 0.33 eV (29% of the mean size) in rev-vdW-DF2, 0.49 (43%) in r²SCAN+rVV10, 0.33 (29%) in optB88-vdW and 0.29 (25%) in RPBE. In rev-vdW-DF2, all of them were too strong. RPBE's error is mostly that of NH₃ and two alkanes, which it binds too weakly or not at all. In rev-vdW-DF2, 7 differences between them of over 0.2 eV (0.61 on average) were 25% off, and 100% had the right sign. So rev-vdW-DF2 missed our pass mark (0.2 eV and 25%, with differences under 50% off and 85% right in sign). Trends between faces are barely tested. No measured case had a halogen, a precursor or a large ligand, or was on Mo or a compound.", "A random 75 early fragments were searched again, about three times as hard and from another seed. In rev-vdW-DF2 that found a state over 0.1 eV lower (3% of a mean formation energy) in 6 of them, by at most 0.8 eV. The larger ones among them had had about 50 to 65 starts on PET-MAD, where later ones have 112."], "first_starts_that_became_something_else_on_PET-MAD": {"[C]1[C]2[CH][CH][CH]12*": 3}, "formation_energy_eV": {"reaction": "5 CH4(g) → cyclo[CCCHCHCH]* + 8.5 H2(g)", "rev-vdW-DF2": 5.21, "r²SCAN+rVV10": 6.0, "optB88-vdW": 5.13, "RPBE": 6.77, "range": "1.64 eV, 28% of their mean size (0.87 eV without RPBE)", "signs": "agree"}, "in_rev-vdW-DF2": {"bonded": "C to 1 Al and 1 Sc (×2); C to 1 Sc (×3)", "bonds_to_the_slab_Å": {"C1–Al(s)": [1.97], "C1–Sc(s)": [2.34], "C2–Al(s)": [1.97], "C2–Sc(s)": [2.34], "C3–Sc(s)": [2.5], "C5–Sc(s)": [2.59], "C7–Sc(s)": [2.5]}, "own_bonds_Å": {"C1–C2": 1.45, "C2–C3": 1.44, "C3–H4": 1.09, "C3–C5": 1.42, "C5–H6": 1.09, "C1–C7": 1.44, "C5–C7": 1.42, "C7–H8": 1.09}, "bader_charge_e": -2.07, "bader_charges_e": {"C1": -0.83, "C2": -0.83, "C3": -0.18, "H4": 0.02, "C5": -0.13, "H6": 0.04, "C7": -0.18, "H8": 0.02}, "work_function_eV": {"clean": 4.43, "with_it": 4.39}, "d_band_centre_of_the_bonded_atoms_when_clean_eV": 1.95, "largest_move_of_a_slab_atom_Å": 0.24, "wavenumbers_cm-1": "155 175 199 279 309 379 593 662 781 805 835 857 859 1018 1038 1089 1128 1182 1290 1355 1371 3069 3072 3114", "poses_and_their_eV_above_it_on_the_structures_mesh": [["C to 1 Al and 1 Sc (×2); C to 1 Sc (×3)", 0.0], ["C to 1 Al and 1 Sc (×2); C to 1 Sc (×3)", 0.03], ["C to 2 Al and 1 Sc (×2)", 0.45]], "structure_Å": "C1 0.00 0.00 1.52; C2 -0.73 1.25 1.51; C3 0.11 2.22 2.16; H4 -0.18 3.25 2.42; C5 1.32 1.61 2.55; H6 2.13 2.08 3.11; C7 1.26 0.24 2.17; H8 2.00 -0.51 2.43; Sc(s) 1.04 1.43 -0.02; Al(s) -0.48 -1.30 0.12; Al(s) -2.08 1.47 0.10"}, "run_times": ["a search for a fragment's poses with the learned potential PET-MAD (72 atoms): 602 s on 16 vCPUs (AMD EPYC).", "relaxations with a learned potential, and not DFT (72 atoms): 19 s on one shared H100.", "rev-vdW-DF2 relaxation of a slab, 4 runs (64 to 72 atoms): 17 to 78 s each on 16 vCPUs (AMD EPYC).", "rev-vdW-DF2 single point on a slab, with a search for lower electronic states, 3 runs (64 to 72 atoms): 14 to 216 s each on 16 vCPUs (AMD EPYC).", "r²SCAN+rVV10 single point on a slab, with a search for lower electronic states, 2 runs (64 to 72 atoms): 59 to 122 s each on 16 vCPUs (AMD EPYC).", "optB88-vdW single point on a slab, with a search for lower electronic states, 2 runs (64 to 72 atoms): 23 to 53 s each on 16 vCPUs (AMD EPYC).", "RPBE single point on a slab, with a search for lower electronic states, 2 runs (64 to 72 atoms): 12 to 24 s each on 16 vCPUs (AMD EPYC).", "rev-vdW-DF2 force constants of an adsorbate by finite differences in the DFT code, 2 runs (72 atoms): 302 to 316 s each on 16 vCPUs (AMD EPYC)."]}